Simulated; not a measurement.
{"material": "amorphous Al₅₀Si₅₀ oxynitride with 9% N", "family": "silicate glasses and oxynitrides", "design": {"base": "Si", "second": "Al", "second_percent": 50, "third": null, "third_percent": 0, "fourth": null, "fourth_percent": 0, "nitrogen": 9}, "nominal_atomic_percent": {"Al": 18.69, "N": 5.64, "O": 56.98, "Si": 18.69}, "method": "One cell of this glass, which learned potentials quenched from the melt and DFT then relaxed. One cell's values scatter about the glass's. Springs kept the hot anions from pairing. So fast a quench leaves more disorder than a real glass has, and the composition may really crystallise or unmix. VASP then calculated the cells in r²SCAN+rVV10 at one k-point, without spin. A cell counts as relaxed if no force is over 0.15 eV/Å. A learned potential proposes how the ions follow a strain or a field, and directions in which it slides are pinned. That can leave one cell's modulus a fifth too high. The moduli are Voigt's averages, an upper bound. Neighbours are counted within 1.32 times the cation's usual distance to its three nearest anions, and their means are over the cations. The mean bond length averages each kind of bond's median. The formation energy is from the elements' crystals and molecules, whose runs had their own cutoff and k-meshes, with no correction. The electrons' responses are plain r²SCAN's. The spectrum is of independent electrons on a finer mesh, with the empty bands raised by HSE06's shift. Tauc's line is fitted where α is 30,000 to 200,000 per cm, and no gap is given where it ends well below the cells' lowest transitions. The index is at 633 nm, from ε∞ in a finite field, with that spectrum's dispersion.", "check_against_measurements": {"summary": "Against measurements on dense films and bulk glasses of oxides and oxynitrides, this method's mean error, and its root-mean-square error in a change, were: density 1% low and 5% (45 cases); Young's modulus 18% low and 21% (29 cases); index 1% high and 3% (34 cases); dielectric constant κ 3% low and 37% (76 cases); Tauc gap 13% low and 23% (31 cases, and 1 with no value). Over amorphous materials of all sorts, they were 1% high and 2% for 50 bond lengths, and 1% high and 13% for 53 coordination numbers. No formation energy or thermal conductivity was compared.", "properties": {"density": {"bar": "met", "least_change_taken_as_resolved": "12%"}, "Young's modulus": {"bar": "missed, with an error in a change of 21% (23% among films), against a bar of 11% and 64% for predicting no change", "least_change_taken_as_resolved": "26%"}, "refractive index": {"bar": "missed, with an error in a change of 4.1% among films, against a bar of 3.5% and 19% for predicting no change", "least_change_taken_as_resolved": "7%"}, "dielectric constant κ": {"bar": "missed, with an error in a change of 37% (45% among films), against a bar of 15% and 90% for predicting no change", "least_change_taken_as_resolved": "45%"}, "Tauc gap": {"bar": "missed, with an error in a change of 23%, against a bar of 9% and 39% for predicting no change", "least_change_taken_as_resolved": "26%"}, "mean bond length": {"bar": "missed, with an error in a change of 2.7% among films, against a bar of 2% and 22% for predicting no change", "least_change_taken_as_resolved": "4%"}, "mean coordination number": {"bar": "missed, with an error in a change of 13% (15% among films), against a bar of 10% and 69% for predicting no change", "least_change_taken_as_resolved": "17%"}}}, "atoms_in_the_cell": {"Al": 18, "N": 6, "O": 56, "Si": 19}, "density_g_per_cm3": 2.826, "youngs_modulus_gpa": 135.68, "mean_coordination": 4.216, "mean_bond_length_angstrom": 1.723, "formation_energy_ev_per_atom": -2.849, "bulk_modulus_gpa": 103.662, "shear_modulus_gpa": 52.923, "failures": [], "structure_from_the_learned_potential": {"cubic_cell_side_angstrom": 10.59, "positions_angstrom": {"Al": [[4.932, 4.568, 9.911], [9.911, 8.725, 4.026], [9.127, 9.819, 1.287], [6.082, 5.851, 3.347], [7.492, 0.142, 3.782], [3.238, 5.73, 7.623], [7.4, 7.263, 0.588], [10.289, 9.794, 6.821], [7.255, 5.304, 5.662], [1.006, 4.249, 5.987], [2.67, 2.244, 3.985], [4.405, 2.634, 7.332], [8.06, 5.657, 8.673], [4.615, 3.183, 2.021], [4.12, 7.541, 10.09], [6.006, 9.44, 0.313], [1.505, 9.64, 0.058], [7.986, 8.202, 6.886]], "N": [[8.103, 5.894, 1.49], [1.507, 9.793, 7.019], [1.675, 4.91, 2.289], [4.965, 9.799, 1.731], [2.241, 9.832, 1.698], [7.621, 6.394, 7.082]], "O": [[1.029, 2.542, 3.427], [4.213, 5.951, 9.086], [7.751, 3.711, 5.367], [1.847, 7.391, 3.016], [7.755, 5.986, 4.058], [9.924, 2.35, 9.143], [4.149, 4.466, 6.802], [4.18, 3.435, 3.735], [9.345, 8.876, 8.13], [8.991, 9.892, 3.035], [0.871, 0.602, 10.254], [7.112, 1.184, 2.437], [9.621, 4.919, 8.881], [5.371, 0.895, 8.333], [5.655, 2.5, 0.675], [3.552, 1.663, 2.325], [3.639, 9.042, 3.907], [3.265, 5.828, 4.47], [6.04, 4.489, 2.107], [6.733, 4.931, 10.009], [10.313, 8.884, 0.153], [1.532, 5.091, 7.626], [2.517, 3.538, 5.347], [9.774, 7.255, 3.109], [9.917, 0.816, 6.98], [4.772, 3.033, 9.06], [2.937, 1.692, 7.422], [3.008, 7.363, 7.196], [0.737, 5.559, 4.841], [1.473, 4.935, 10.171], [3.917, 9.798, 7.124], [8.428, 7.139, 9.702], [5.569, 5.212, 4.919], [0.898, 9.423, 4.117], [6.312, 9.503, 4.079], [9.722, 4.43, 2.921], [2.589, 8.766, 9.407], [5.732, 7.462, 0.262], [6.659, 9.31, 7.169], [10.351, 3.334, 6.679], [7.925, 2.406, 7.512], [0.429, 7.055, 9.019], [6.603, 0.619, 10.4], [8.045, 3.126, 0.793], [9.245, 8.803, 5.684], [0.214, 2.884, 0.986], [3.821, 4.338, 0.743], [7.681, 8.983, 0.803], [2.76, 0.804, 4.976], [9.023, 0.891, 0.632], [5.466, 7.348, 2.897], [2.987, 6.836, 0.648], [7.73, 1.068, 5.187], [5.602, 2.372, 6.138], [5.14, 9.099, 9.308], [3.857, 0.784, 10.51]], "Si": [[2.445, 5.348, 0.841], [5.403, 9.913, 7.914], [7.223, 2.342, 6.002], [4.002, 4.488, 5.047], [0.482, 3.638, 2.41], [5.169, 1.547, 9.889], [7.293, 4.526, 0.988], [3.639, 0.232, 1.488], [2.159, 8.97, 3.213], [7.372, 1.634, 0.954], [0.546, 5.405, 8.937], [2.628, 0.424, 6.502], [8.991, 5.88, 2.953], [10.379, 1.732, 10.531], [2.633, 8.795, 7.734], [9.789, 8.007, 9.424], [1.826, 5.95, 3.701], [9.559, 2.248, 7.553], [5.113, 8.901, 3.196]]}}, "structure_relaxed_by_dft": {"cubic_cell_side_angstrom": 10.551, "positions_angstrom": {"Al": [[4.911, 4.562, 9.878], [9.879, 8.695, 4.014], [9.105, 9.777, 1.283], [6.069, 5.826, 3.33], [7.48, 0.136, 3.768], [3.226, 5.711, 7.587], [7.371, 7.235, 0.583], [10.234, 9.761, 6.789], [7.235, 5.282, 5.636], [0.997, 4.235, 5.968], [2.666, 2.238, 3.971], [4.384, 2.614, 7.311], [8.021, 5.624, 8.641], [4.605, 3.174, 2.016], [4.092, 7.519, 10.05], [5.983, 9.401, 0.304], [1.503, 9.592, 0.061], [7.95, 8.159, 6.851]], "N": [[8.095, 5.869, 1.475], [1.488, 9.759, 6.996], [1.654, 4.894, 2.294], [4.952, 9.775, 1.73], [2.222, 9.806, 1.707], [7.594, 6.359, 7.052]], "O": [[1.015, 2.516, 3.439], [4.185, 5.938, 9.055], [7.728, 3.69, 5.315], [1.843, 7.374, 3.009], [7.735, 5.979, 4.044], [9.877, 2.345, 9.108], [4.144, 4.446, 6.784], [4.172, 3.426, 3.723], [9.312, 8.844, 8.097], [8.971, 9.866, 3.027], [0.874, 0.586, 10.199], [7.097, 1.191, 2.44], [9.579, 4.893, 8.866], [5.347, 0.909, 8.279], [5.641, 2.484, 0.671], [3.534, 1.67, 2.316], [3.639, 9.014, 3.912], [3.256, 5.815, 4.467], [6.035, 4.463, 2.105], [6.71, 4.921, 9.964], [10.279, 8.838, 0.16], [1.528, 5.066, 7.59], [2.506, 3.527, 5.333], [9.752, 7.239, 3.076], [9.861, 0.82, 6.945], [4.754, 3.031, 9.029], [2.906, 1.69, 7.41], [2.99, 7.336, 7.144], [0.722, 5.552, 4.836], [1.475, 4.9, 10.135], [3.896, 9.767, 7.086], [8.39, 7.113, 9.662], [5.557, 5.198, 4.904], [0.902, 9.394, 4.133], [6.315, 9.446, 4.071], [9.674, 4.397, 2.924], [2.583, 8.724, 9.376], [5.707, 7.441, 0.252], [6.636, 9.278, 7.128], [10.293, 3.334, 6.647], [7.869, 2.418, 7.489], [0.439, 7.025, 8.981], [6.578, 0.61, 10.346], [8.026, 3.107, 0.767], [9.205, 8.758, 5.658], [0.224, 2.863, 0.986], [3.81, 4.323, 0.75], [7.653, 8.951, 0.815], [2.776, 0.799, 4.956], [8.992, 0.876, 0.619], [5.445, 7.315, 2.872], [2.965, 6.819, 0.655], [7.698, 1.044, 5.185], [5.563, 2.375, 6.088], [5.11, 9.074, 9.266], [3.829, 0.778, 10.463]], "Si": [[2.431, 5.327, 0.849], [5.382, 9.883, 7.87], [7.185, 2.333, 5.968], [3.999, 4.47, 5.038], [0.474, 3.609, 2.416], [5.141, 1.543, 9.843], [7.282, 4.505, 0.978], [3.62, 0.236, 1.487], [2.159, 8.948, 3.217], [7.344, 1.624, 0.946], [0.545, 5.372, 8.905], [2.606, 0.424, 6.481], [8.968, 5.86, 2.94], [10.344, 1.719, 10.487], [2.614, 8.761, 7.699], [9.755, 7.971, 9.386], [1.818, 5.935, 3.698], [9.507, 2.249, 7.525], [5.104, 8.868, 3.186]]}}, "run_times": ["melt and quench on the learned potential PET-MAD-S 1.6 (with VASP's single points, to correct its pressure), 6 runs (99 to 104 atoms): 5,525 to 5,750 s each on 4 vCPUs (AMD EPYC).", "r²SCAN+rVV10 relaxation in VASP, 6 runs (99 to 104 atoms): 172 to 559 s each on 16 vCPUs (AMD EPYC, Intel Xeon).", "r²SCAN response to a field in VASP, 4 runs (99 atoms): 807 to 1,143 s each on 16 vCPUs (AMD EPYC, Intel Xeon).", "r²SCAN+rVV10 force constants in VASP, 4 runs (99 atoms): 374 to 587 s each on 16 vCPUs (AMD EPYC, Intel Xeon).", "r²SCAN+rVV10 elastic constants in VASP, 5 runs (99 to 104 atoms): 671 to 891 s each on 16 vCPUs (AMD EPYC).", "HSE06 levels in VASP, 4 runs (99 atoms): 100 to 137 s each on 16 vCPUs (AMD EPYC, Intel Xeon).", "r²SCAN optical spectrum in VASP, 4 runs (99 atoms): 288 to 510 s each on 16 vCPUs (AMD EPYC, Intel Xeon).", "r²SCAN+rVV10 elastic constants in VASP, with no result: 556 s on 16 vCPUs (Intel Xeon).", "r²SCAN response to a field in VASP (again, by damped steps, as the Born charges had missed their sum rule) (99 atoms): 2,735 s on 16 vCPUs (AMD EPYC)."]}